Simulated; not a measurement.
{"formula": "Sr5Ge2N6", "space_group": "C2/c", "property": "large polarons", "method": {"name": "r²SCAN, by Fröhlich's model and Feynman's solution of it, from the band masses, the Born charges and the vibrations at Γ", "program": "dft", "known_error": "In our tests on six simple semiconductors and halides, the electrons' coupling lay within 20% of the value that follows from measurements in five (listed by Devreese, arXiv:cond-mat/0004497) and was half of it in CuCl (whose measured phonon we took from memory), and holes, edges of d or f bands and compounds of Pb, Bi or Po weren't tested."}, "notes": ["Masses are in electron masses, at the polar phonons' energy from each band edge, and α is the Fröhlich coupling. The model leaves out short-range forces, which can trap a carrier whatever its α.", "Here k is in the reciprocal vectors of the cell that is given.", "The remaining notes are on the crystal's structure and ground state.", "The gap in r²SCAN is typically 20 to 30% too narrow, by our tests."], "structure": {"cell": {"a": 10.381, "b": 6.556, "c": 13.561, "beta": 100.17}, "sites": [["Sr", "4e", 0, 0.1215, 0.25], ["Sr", "8f", 0.0581, 0.2344, 0.9968], ["Sr", "8f", 0.1553, 0.4122, 0.7155], ["Ge", "8f", 0.223, 0.3746, 0.4239], ["N", "8f", 0.0564, 0.4613, 0.373], ["N", "8f", 0.1484, 0.0435, 0.6483], ["N", "8f", 0.2169, 0.0744, 0.4364]], "relaxed_in": "r²SCAN", "starting_structure": "a calculated one from the Materials Project"}, "values": {"electron_frohlich_coupling": 1.67, "electron_polaron_binding_meV": 65, "electron_polaron_mass_m_e": 0.41, "hole_frohlich_coupling": 4.56, "hole_polaron_binding_meV": 187, "hole_polaron_mass_m_e": null, "mean_longitudinal_polar_phonon_meV": 38}, "ground_state": {"method": "r²SCAN", "program": "dft", "energy_above_hull_meV_per_atom": 0, "magnetic_order": "none"}, "notes_on_the_results": {"notes": ["ε∞ is 5.21 and ε₀ is 24.7, and 1/ε∞ − 1/ε₀, as a mean over directions, is 0.149. The longitudinal polar modes that screen most lie between 11 and 90 meV. One mean stands for them only roughly.", "Electrons, at Γ: the conductivity mass is 0.30, and α uses ⟨√m⟩² = 0.30. Summed over the polar modes, α is 1.67, and with a mean phonon of 38 meV the length √(ħ/2mω) is 18.2 Å. The polaron is bound by 65.4 meV, and its mass is 0.41.", "Holes, at the zone-boundary point k = (1, 0, 0): the conductivity mass is 1.7, and α uses ⟨√m⟩² = 2.2. Summed over the polar modes, α is 4.56, and with a mean phonon of 38 meV the length √(ħ/2mω) is 6.7 Å. The polaron is bound by 187 meV, and its mass is 15. With the band's anisotropy, the coupling is taken to add to the polaron's mass as α = 6.36 would in a round band. By direction and band, the masses run from about 0.70 to 7.6 or more, so one mass stands for them only roughly. The polaron's mass counts as no value, since at so strong a coupling it rises steeply with any error in α, and the carrier may trap itself. Another valley at Γ, 0.12 eV further from the gap, is left out."]}, "run_times": {"this_property": ["r²SCAN DFPT Γ-point phonons, permittivity and Born charges with their ground state (26 atoms, 32 k-points, further k-points of its own for the field's response): 2.4 min on 16 vCPUs (AMD EPYC).", "r²SCAN DFPT Γ-point phonons with their ground state (26 atoms, 147 k-points): 4.1 min on 16 vCPUs (AMD EPYC).", "r²SCAN single point with band energies, 4 runs (26 atoms, 24 k-points): from 9 s (bands at 20 k-points) to 24 s (bands at 105 k-points) on 16 vCPUs (AMD EPYC), summing to 61 s.", "r²SCAN single point with band energies (26 atoms, 24 k-points, bands at 8 k-points): 17 s on 4 vCPUs (AMD EPYC).", "Together these used 2.0 vCPU-hours."]}}